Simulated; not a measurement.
{"formula": "Li2WO3(TeO3)", "space_group": "P2_1/c", "property": "each d shell's own U and V, and the gap and moments with them", "method": {"name": "linear response for U and V in r²SCAN, starting from the crystal as relaxed in r²SCAN", "program": "dft", "settings": {"element": "W"}, "run_in": "r²SCAN+U+V", "as_run": ["The DFT code calculated U and V by linear response in r²SCAN, without spin and with no atom moved, and repeated that until they were self-consistent."], "by_quantity": ["band gap: r²SCAN with its own U and V"], "in_general": "U, the repulsion within a d shell, and V, that with the ligands' p shells, come from their occupations' response to shifted levels, self-consistently in r²SCAN, on the ground state's structure and magnetic order. A U belongs to its functional and orbitals, here the 2+ ions'. Gaps missed measured ones by 0.4 eV on average in chlorides, bromides and chalcogenides, and 1 in oxides. MnF₂'s is over 3 eV too narrow. The DFT code calculates the states, their responses and each U and V. Our own scripts take means, gaps and orbitals' shares from its outputs, and the middle of any V that it gives only as a range.", "caveats": ["U and V are calculated, but the orbitals on which they act were chosen here partly for giving gaps nearer to some measured ones, perhaps including this crystal's."]}, "notes": ["The DFT code calculated U and V by linear response in r²SCAN, without spin and with no atom moved, and repeated that until they were self-consistent."], "structure": {"cell": {"a": 5.39, "b": 12.977, "c": 8.507, "beta": 124.83}, "sites": [["Li", "4e", 0.0423, 0.0674, 0.2391], ["Li", "4e", 0.262, 0.1449, 0.0192], ["W", "4e", 0.4756, 0.0926, 0.7567], ["Te", "4e", 0.1805, 0.7041, 0.932], ["O", "4e", 0.1582, 0.0564, 0.7629], ["O", "4e", 0.1928, 0.6924, 0.7092], ["O", "4e", 0.2214, 0.2486, 0.6917], ["O", "4e", 0.3058, 0.0211, 0.1622], ["O", "4e", 0.314, 0.0928, 0.5087], ["O", "4e", 0.3299, 0.6569, 0.4678]], "relaxed_in": "r²SCAN", "starting_structure": "a measured one from the Crystallography Open Database"}, "values": {"mean_U_by_linear_response_in_r²SCAN_in_eV": 3.39, "mean_V_to_the_ligands_by_linear_response_in_r²SCAN_in_eV": 0.82, "band_gap_by_r²SCAN+U+V_in_eV": 4.36, "band_gap_by_r²SCAN+U_with_its_own_U_and_no_V_in_eV": 4.18, "largest_moment_of_an_atom_by_r²SCAN+U+V_in_μB": 0}, "notes_on_the_results": {"notes": ["U: W 3.39 eV. V: W–O 0.87 to 1.04 eV at 1.76 Å and 0.47 eV at 2.33 Å, with 0.71 to 0.99 eV at lengths between.", "Raising the d levels of one W atom drives electrons out of its shell at 0.397 per eV with the potential held, and at 0.164 once the other electrons have responded. U is roughly the difference of those two rates' reciprocals.", "Occupations of the natural d orbitals, out of 1: W, 3.53 electrons, 0.39 × 2, 0.33 × 3 of each spin.", "Band gap: U and V give 4.36 eV, the same U alone gives 4.18 eV, and plain r²SCAN gives 4.01 eV.", "Within 0.3 eV of the k-mesh's band edges, the valence band is 73% O p and 12% Te p, and the conduction band 34% W d, 33% Te p and 21% O p. Here d is counted on the 2+ ions' orbitals."]}, "run_times": {"this_calculation": ["r²SCAN+U+V self-consistent Hubbard parameters by DFPT with ground states and bands (40 atoms, 4 k-points, 4-point q-mesh): 11 min on 32 vCPUs (AMD EPYC)."]}}